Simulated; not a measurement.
{"series": "The cleavage of 1T crystals on (0 0 0 1)", "what_changes": "the crystal", "about": "These values are gathered from the members' own records, and the series may have further members that aren't given here. A pair of members is compared in the methods that have both. The methods disagree on it if two put it in opposite orders, each by more than any stated margin, and it's otherwise too close to tell if one is within that margin. Signs are counted likewise. A percentage is null where the mean size is within the margin. Agreement between methods doesn't show that they're right.", "quantities": [{"quantity": "the lowest relaxed work of separation, in J/m²", "methods_and_checks": [{"for": ["ZrS2", "SnS2", "HfS2", "HfSe2"], "about": "The work of separation is the energy to part the crystal at a cut, per unit area, and so is the sum of the two new faces' energies. The rigid one moves the two sides apart with no atom relaxed, and the traction is its slope with the opening. r²SCAN+rVV10 relaxed a member in VASP 6.6.1 (a patched build), and any other functional is a single point on its structures, strained to its own lattice but for HSE06 and r²SCAN+rVV10. On the cases calculated so far, the main method missed its check against published measurements, most of them taken from abstracts or at second hand: Griffith's toughness was off by 31% (0.18 MPa√m) at the median of 37 measured planes of brittle crystals, and too low in 25, and the order was right in 92% of the pairs whose measurements differ by over 30%. The plane of lowest toughness was one that is seen to cleave most readily in 36 of 47 crystals. "}, {"for": ["PtSe2"], "about": "The work of separation is the energy to part the crystal at a cut, per unit area, and so is the sum of the two new faces' energies. The rigid one moves the two sides apart with no atom relaxed, and the traction is its slope with the opening. r²SCAN+rVV10 relaxed a member in VASP 6.6.1 (a patched build), and any other functional is a single point on its structures, strained to its own lattice but for HSE06 and r²SCAN+rVV10. The main method missed its check against published measurements, most of them taken from abstracts or at second hand: Griffith's toughness was off by 64% (1.3 MPa√m) at the median of 12 measured planes of metallic crystals, and too low in 9, as plastic flow adds to the real one, and the order was right in 60% of the pairs whose measurements differ by over 30%. The plane of lowest toughness was one that is seen to cleave most readily in 36 of 47 crystals. "}], "members": [{"member": "ZrS2", "r2SCAN+rVV10": 0.311}, {"member": "SnS2", "r2SCAN+rVV10": 0.28}, {"member": "HfS2", "r2SCAN+rVV10": 0.314}, {"member": "HfSe2", "r2SCAN+rVV10": 0.308, "optB88-vdW": 0.332}, {"member": "PtSe2", "r2SCAN+rVV10": 0.382, "rev-vdW-DF2": 0.362, "optB88-vdW": 0.398}]}, {"quantity": "the rigid work of separation, in J/m²", "methods_and_checks": [{"for": ["ZrS2", "SnS2", "HfS2", "HfSe2"], "about": "The work of separation is the energy to part the crystal at a cut, per unit area, and so is the sum of the two new faces' energies. The rigid one moves the two sides apart with no atom relaxed, and the traction is its slope with the opening. r²SCAN+rVV10 relaxed a member in VASP 6.6.1 (a patched build), and any other functional is a single point on its structures, strained to its own lattice but for HSE06 and r²SCAN+rVV10. On the cases calculated so far, the main method missed its check against published measurements, most of them taken from abstracts or at second hand: Griffith's toughness was off by 31% (0.18 MPa√m) at the median of 37 measured planes of brittle crystals, and too low in 25, and the order was right in 92% of the pairs whose measurements differ by over 30%. The plane of lowest toughness was one that is seen to cleave most readily in 36 of 47 crystals. "}, {"for": ["PtSe2"], "about": "The work of separation is the energy to part the crystal at a cut, per unit area, and so is the sum of the two new faces' energies. The rigid one moves the two sides apart with no atom relaxed, and the traction is its slope with the opening. r²SCAN+rVV10 relaxed a member in VASP 6.6.1 (a patched build), and any other functional is a single point on its structures, strained to its own lattice but for HSE06 and r²SCAN+rVV10. The main method missed its check against published measurements, most of them taken from abstracts or at second hand: Griffith's toughness was off by 64% (1.3 MPa√m) at the median of 12 measured planes of metallic crystals, and too low in 9, as plastic flow adds to the real one, and the order was right in 60% of the pairs whose measurements differ by over 30%. The plane of lowest toughness was one that is seen to cleave most readily in 36 of 47 crystals. "}], "members": [{"member": "ZrS2", "r2SCAN+rVV10": 0.311}, {"member": "SnS2", "r2SCAN+rVV10": 0.28}, {"member": "HfS2", "r2SCAN+rVV10": 0.314}, {"member": "HfSe2", "r2SCAN+rVV10": 0.308, "optB88-vdW": 0.332}, {"member": "PtSe2", "r2SCAN+rVV10": 0.385, "optB88-vdW": 0.403}]}, {"quantity": "the peak of the rigid traction, in GPa", "methods_and_checks": [{"for": ["ZrS2", "SnS2", "HfS2", "HfSe2"], "about": "The work of separation is the energy to part the crystal at a cut, per unit area, and so is the sum of the two new faces' energies. The rigid one moves the two sides apart with no atom relaxed, and the traction is its slope with the opening. r²SCAN+rVV10 relaxed a member in VASP 6.6.1 (a patched build), and any other functional is a single point on its structures, strained to its own lattice but for HSE06 and r²SCAN+rVV10. On the cases calculated so far, the main method missed its check against published measurements, most of them taken from abstracts or at second hand: Griffith's toughness was off by 31% (0.18 MPa√m) at the median of 37 measured planes of brittle crystals, and too low in 25, and the order was right in 92% of the pairs whose measurements differ by over 30%. The plane of lowest toughness was one that is seen to cleave most readily in 36 of 47 crystals. "}, {"for": ["PtSe2"], "about": "The work of separation is the energy to part the crystal at a cut, per unit area, and so is the sum of the two new faces' energies. The rigid one moves the two sides apart with no atom relaxed, and the traction is its slope with the opening. r²SCAN+rVV10 relaxed a member in VASP 6.6.1 (a patched build), and any other functional is a single point on its structures, strained to its own lattice but for HSE06 and r²SCAN+rVV10. The main method missed its check against published measurements, most of them taken from abstracts or at second hand: Griffith's toughness was off by 64% (1.3 MPa√m) at the median of 12 measured planes of metallic crystals, and too low in 9, as plastic flow adds to the real one, and the order was right in 60% of the pairs whose measurements differ by over 30%. The plane of lowest toughness was one that is seen to cleave most readily in 36 of 47 crystals. "}], "members": [{"member": "ZrS2", "r2SCAN+rVV10": 1.53}, {"member": "SnS2", "r2SCAN+rVV10": 1.29}, {"member": "HfS2", "r2SCAN+rVV10": 1.52}, {"member": "HfSe2", "r2SCAN+rVV10": 1.46, "rev-vdW-DF2": 1.34}, {"member": "PtSe2", "r2SCAN+rVV10": 1.54, "rev-vdW-DF2": 1.5, "optB88-vdW": 1.54}]}, {"quantity": "Griffith's toughness at its least, in MPa√m", "methods_and_checks": [{"for": ["ZrS2", "SnS2", "HfS2", "HfSe2"], "about": "The work of separation is the energy to part the crystal at a cut, per unit area, and so is the sum of the two new faces' energies. The rigid one moves the two sides apart with no atom relaxed, and the traction is its slope with the opening. r²SCAN+rVV10 relaxed a member in VASP 6.6.1 (a patched build), and any other functional is a single point on its structures, strained to its own lattice but for HSE06 and r²SCAN+rVV10. On the cases calculated so far, the main method missed its check against published measurements, most of them taken from abstracts or at second hand: Griffith's toughness was off by 31% (0.18 MPa√m) at the median of 37 measured planes of brittle crystals, and too low in 25, and the order was right in 92% of the pairs whose measurements differ by over 30%. The plane of lowest toughness was one that is seen to cleave most readily in 36 of 47 crystals. "}, {"for": ["PtSe2"], "about": "The work of separation is the energy to part the crystal at a cut, per unit area, and so is the sum of the two new faces' energies. The rigid one moves the two sides apart with no atom relaxed, and the traction is its slope with the opening. r²SCAN+rVV10 relaxed a member in VASP 6.6.1 (a patched build), and any other functional is a single point on its structures, strained to its own lattice but for HSE06 and r²SCAN+rVV10. The main method missed its check against published measurements, most of them taken from abstracts or at second hand: Griffith's toughness was off by 64% (1.3 MPa√m) at the median of 12 measured planes of metallic crystals, and too low in 9, as plastic flow adds to the real one, and the order was right in 60% of the pairs whose measurements differ by over 30%. The plane of lowest toughness was one that is seen to cleave most readily in 36 of 47 crystals. "}], "members": [{"member": "ZrS2", "r2SCAN+rVV10": 0.104}, {"member": "SnS2", "r2SCAN+rVV10": 0.089}, {"member": "HfS2", "r2SCAN+rVV10": 0.105}, {"member": "HfSe2", "r2SCAN+rVV10": 0.104}, {"member": "PtSe2", "r2SCAN+rVV10": 0.106}]}]}